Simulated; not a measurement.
{"title": "Selective deposition: the packing of a layer of Hacac [acetylacetone (enol)] on methylated amorphous SiO₂ (a model of SiOCH), with 2.8 Si–CH₃ and 1.4 OH per nm²", "series": [{"series": "Selective deposition: a layer of Hacac [acetylacetone (enol)] on each surface", "what_changes": "the surface"}, {"series": "Selective deposition: a layer of each inhibitor on methylated amorphous SiO₂ (a model of SiOCH), with 2.8 Si–CH₃ and 1.4 OH per nm²", "what_changes": "the inhibitor"}], "layer": "a layer of C₅H₇O₂ from Hacac, held by O–Si bonds, in place of some of the face's OH", "equation": "Hacac + OH* → C₅H₇O₂* + H₂O", "notation": "A star marks what is bound to the surface.", "method": {"slab": "The slab was cut from a glass that the learned potential PET-MAD-S 1.6 quenched from the melt, and that r²SCAN+rVV10 relaxed to zero stress. Its lower part is held, and the cut bonds there are capped with H or OH. That potential chose which silanols to condense, and CH₃ then took the place of four of the six OH that were left. One OH lies in the open, and the other is sheltered, on a Si that also bears a CH₃. r²SCAN+rVV10 relaxed that, and found none of a learned potential's annealed forms lower. For this record DFT relaxed all but the 34 held atoms of the slab's 109 (Si₂₉C₄H₂₀O₅₆), in a periodic cell of 12.05 by 12.04 Å at 91° (1.45 nm²) that is 30 Å high.", "dft": "Plane-wave PAW DFT, with a cutoff of 540 eV (around which the plane waves fade out), the Γ point alone, Gaussian smearing of 0.01 eV and a dipole correction. Each gas is one molecule in a box, at the same cutoff. Structures were converged on r²SCAN+rVV10's own forces, nearly always to 0.04 eV/Å, and to 0.1 unless a doubt says otherwise, by our optimiser, in which a learned potential only chooses the next point. Each energy is then a single point with a search for lower electronic states, magnetic ones included. The values in HSE06-D3(BJ), optB88-vdW, rev-vdW-DF2 and ωB97M-V are such single points on r²SCAN+rVV10's structures, and not those methods' own minima or saddles.", "form": "Its form is the product of a first reaction on the clean face: condensation of its O–H with the face's O–H group.", "search": "Molecules were added one at a time, from 189 starts in all, which the potential PET-MAD (PET-MAD-S 1.6, learned from r²SCAN without spin), with D3(BJ) added, relaxed and ranked. In that search each took the lowest site that was left, and the earlier ones kept theirs, though DFT may have preferred other sites at each coverage. The best were also annealed from 450 K with a second learned potential. At each listed coverage DFT took a few steps from the best few of each search, and relaxed the lowest. A lower packing may exist."}, "known_errors": ["This method's transition states missed our check against measurements: r²SCAN+rVV10 put 18 of 19, mostly of small molecules on silicon and metals, lower against the gas than experiments do, and was off by 0.38 eV on average (76% of their mean size, or 3.7 decades in a rate at 250 °C), and rev-vdW-DF2 by 0.30 eV (59%). A second check judged r²SCAN+rVV10's mean errors by pass marks that we fixed beforehand. Its measurements are mostly of small molecules, and its desorptions mostly of weakly bound ones, near 200 K. The 55 free-energy barriers to desorption from metals were 22% off, mostly too high, which passes, but is no better than guessing one value for all (rev-vdW-DF2 was 30% off, mostly too low, and misses). Without Au and Ag r²SCAN+rVV10's error is 32%, which would miss. The 31 on bare oxides and graphite were 18% off, which passes (rev-vdW-DF2 was 29% off, and misses). The 20 prefactors of desorption were 1.5 decades off, mostly too high, which only just passes, but is no better than guessing one value for all. The 16 free-energy barriers to a first reaction on metals were 26% off, mostly too low, which misses (rev-vdW-DF2 was 26% off, mostly too low, and misses). The 14 free-energy barriers to a layer's decomposition on metals were 51% off, mostly too high, which misses, and is no better than guessing one value for all (rev-vdW-DF2 was 50% off, and misses). The worst was four times too high, in a perfect layer that left its fragments no free site, and 3 more layers gave no value. The 10 chances that a precursor reacts at a collision were 4.2 decades off, too high in 8, which misses, and is no better than guessing one value for all (rev-vdW-DF2 was 4.0 decades off, too high in 8, and misses). About half of those references are our estimates from the dose that saturates a face, whereas the calculation is for its best site. The 12 chances that H₂ or CH₄ reacts at a collision with a metal were 1.6 decades off, too high in 12, which passes (rev-vdW-DF2 was 1.0 decades off, too high in 10, and passes). The 43 full layers' densities were 27% off, which misses. On metals the outcome was right for 42 of 43 molecules that react on heating, and 18 of 27 that leave whole, which misses. Another 5 of its slowest cases hadn't ended. No rate was checked for a precursor of Mo, Ru or Hf, on a native oxide, or for any precursor on a layer.", "Of 30 random early layers that were searched again, twice as hard and from another seed, 28 (nine on conductors) were compared in r²SCAN+rVV10, as the other two had since been given another form. The full layer's count changed in 10 (36%), by one molecule in seven and by two in three, so its density is rough. At the same coverage the mean energy of adding moved by 0.05 eV on average (4% of its mean size), either way. The first molecule's moved by over 0.1 eV in five, and by 0.69 eV (32%) at most.", "This is one patch of 1.5 nm² of one glass, whose sites differ from each other and from other patches'. It has strained small rings, and hollows about 5 Å deep. Its methyls are all on top, where a real low-k film also has them inside, and often pores.", "Every molecule takes one form, that of the first on the clean face, and counts only if it lies about as close to the face as that. Later reactions, such as further bonds to the face or cross-links, are left out, as are the barriers to adding each molecule. The cell holds a whole number of molecules, so the density comes in steps of 0.69 per nm². A real layer has disorder and gaps that so small a cell can't show.", "Energies are electronic ones, extrapolated to no smearing, with no zero-point, thermal or entropy terms and no spin–orbit coupling. They hold for this slab and coverage, and the slab's size wasn't varied for this case.", "These are calculated steps on ideal slabs, and no forecast of whether or where a film grows, even where the methods agree. A rule that we built on such steps called 22 of 50 published cases of selective deposition rightly (44%), where always saying “no selectivity” gets 25.", "The SiOCH slab may not be in its lowest form. "], "doubts": ["Some of these results are doubtful; see the notes after them."], "coverages": {"about": "An energy of adding is the equation's, for each molecule that was added since the row before, and is negative where that is favourable. Heights are those of each molecule's top atom above the clean face's four highest heavy atoms. The hidden share and the widest opening (a circle's diameter) are of the molecules' van der Waals spheres, seen from straight above. The spacing is the mean distance to the nearest molecule's foot. Charges are Bader's, for each molecule's largest fragment. All but the energies are r²SCAN+rVV10's.", "in_order": [{"molecules": 0, "per_nm2": 0.0, "protons_on_the_face": {"O–H": 2}, "dipole_e_Å": -0.13, "levels_from_the_vacuum_eV": {"highest_filled": -7.73, "lowest_empty": -1.43}}, {"molecules": 1, "per_nm2": 0.7, "is": "the full layer", "energy_of_adding_eV": {"r²SCAN+rVV10": 0.0, "rev-vdW-DF2": 0.04, "optB88-vdW": -0.14, "HSE06-D3(BJ)": -0.03, "ωB97M-V": -0.12}, "bonds_to_the_face": {"O–Si": {"for_each_molecule": 2.0, "mean_Å": 1.8}}, "heights_Å": [2.1], "spacing_Å": 12.0, "hidden_share": 0.25, "widest_opening_Å": 8.6, "charge_e": -0.82, "protons_on_the_face": {"O–H": 1}, "dipole_e_Å": 0.46, "levels_from_the_vacuum_eV": {"highest_filled": -6.47, "lowest_empty": -2.59}}, {"molecules": 2, "per_nm2": 1.4, "is": "one more than the full layer", "bonds_to_the_face": {"O–Si": {"for_each_molecule": 1.5, "mean_Å": 1.77}}, "heights_Å": [2.7, 2.8], "spacing_Å": 6.9, "hidden_share": 0.46, "widest_opening_Å": 5.5, "charge_e": -0.84, "dipole_e_Å": 0.83, "levels_from_the_vacuum_eV": {"highest_filled": -4.95, "lowest_empty": -2.28}}]}, "full_layer": {"criterion": "By our own criterion the layer is full once further molecules would each gain over 0.8 eV less than the first, on average. That includes 0.3 eV, as its first molecule lies deeper than in the separate calculation on the clean face. The rest is the least limit that we use.", "molecules": 1, "per_nm2": 0.7, "count_by_each_method_among_the_listed_coverages": {"r²SCAN+rVV10": 1, "rev-vdW-DF2": 1, "optB88-vdW": 1, "HSE06-D3(BJ)": 1, "ωB97M-V": 1}}, "values": [{"quantity": "the energy of adding the first molecule", "eV": {"r²SCAN+rVV10": 0.0, "rev-vdW-DF2": 0.04, "optB88-vdW": -0.14, "HSE06-D3(BJ)": -0.03, "ωB97M-V": -0.12}, "agreement": "The slab's 5 methods with dispersion disagree on the sign, and span 0.18 eV."}], "structure": {"about": "The full layer as r²SCAN+rVV10 relaxed it, in Å, without the hydrogens on carbon. The vacuum lies along +z.", "cell_in_the_plane": [[12.05, 0.0], [-0.18, 12.04]], "molecules": ["C 13.94 1.01 16.28; C 12.59 0.42 16.14; O 11.74 1.17 15.49; C 12.24 -0.80 16.69; C 10.88 -1.16 16.75; C 10.42 -2.34 17.52; O 9.98 -0.47 16.17"], "atoms_of_the_face_that_they_are_bonded_to": "Si 10.31 0.60 14.67"}, "notes_on_the_results": {"doubts": ["By r²SCAN+rVV10 this form wouldn't be taken up in 100 s at 100 Pa and then stay for a second, between 100 and 300 °C, so the layer may not form.", "The layer that we call full hides 25% of the face, not counting the face's own groups, and has an opening 8.6 Å wide. Molecules in another form might fill that."]}, "run_times": ["search for a layer's packing with the learned potential PET-MAD and D3(BJ), 3 runs (123 to 151 atoms): 1 to 597 s each on 32 vCPUs (AMD EPYC).", "r²SCAN+rVV10 relaxation, with the learned potential PET-MAD choosing the steps, 2 runs (109 atoms): 17 to 88 s each on 16 vCPUs (AMD EPYC).", "r²SCAN+rVV10 single point, with a search for lower electronic states, 4 runs (109 to 133 atoms): 57 to 116 s each on 16 vCPUs (AMD EPYC).", "anneals by molecular dynamics, and relaxations with a learned potential, and not DFT, 2 runs (121 to 133 atoms): 160 to 181 s each on one shared H100.", "r²SCAN+rVV10 start of a relaxation, with the learned potential PET-MAD choosing the steps, 10 runs (121 to 133 atoms): 42 to 114 s each on 16 vCPUs (AMD EPYC).", "r²SCAN+rVV10 relaxation of a molecule in the DFT code, with the learned potential PET-MAD choosing the steps, 2 runs (3 to 15 atoms): 17 to 35 s each on 8 vCPUs (AMD EPYC).", "r²SCAN+rVV10 single point of a molecule in the DFT code, with a search for lower electronic states, 2 runs (3 to 15 atoms): 20 to 32 s each on 8 vCPUs (AMD EPYC).", "rev-vdW-DF2 single point, with a search for lower electronic states, 4 runs (109 to 133 atoms): 33 to 65 s each on 16 vCPUs (AMD EPYC).", "optB88-vdW single point, with a search for lower electronic states, 4 runs (109 to 133 atoms): 44 to 74 s each on 16 vCPUs (AMD EPYC).", "HSE06-D3(BJ) single point, with a search for lower electronic states (109 atoms): 12 s on one H200.", "ωB97M-V single point, with a search for lower electronic states (109 atoms): 24 s on one H200.", "HSE06-D3(BJ) single point, with a search for lower electronic states, 3 runs (109 to 133 atoms): 13 to 18 s each on one H100.", "ωB97M-V single point, with a search for lower electronic states, 3 runs (109 to 133 atoms): 29 to 35 s each on one H100.", "rev-vdW-DF2 single point of a molecule in the DFT code, with a search for lower electronic states, 2 runs (3 to 15 atoms): 15 to 20 s each on 8 vCPUs (AMD EPYC).", "optB88-vdW single point of a molecule in the DFT code, with a search for lower electronic states, 2 runs (3 to 15 atoms): 14 to 18 s each on 8 vCPUs (AMD EPYC).", "HSE06-D3(BJ) single point of a molecule in the DFT code, with a search for lower electronic states, 2 runs (3 to 15 atoms): 15 to 26 s each on 8 vCPUs (AMD EPYC).", "ωB97M-V single point of a molecule in the DFT code, with a search for lower electronic states, 2 runs (3 to 15 atoms): 44 to 61 s each on 8 vCPUs (AMD EPYC)."]}